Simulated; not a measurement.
{"formula": "C11H21N3", "space_group": "Cc", "property": "relaxed structure and formation energy", "method": {"name": "r²SCAN+rVV10", "program": "dft", "known_error": "On molecular and organic crystals with hydrogen in our tests, none with a Hubbard U, it put 14 formation energies 0.1 eV per atom below their measured enthalpies, and made volumes 5% too small, on average. Its competing phases and elements may have used any of our builds. Put on one zero, their energies agreed within 0.13 meV per atom in nine of ten, but about one magnetic run in fifty ended in another state."}, "notes": ["The hull is built from a list of measured and predicted phases of these elements, in the same method. Most of those were relaxed by a learned potential and then loosely by DFT, which in a few left the potential's cell as it was.", "The formation energy leaves out zero-point energy, which matters with so much hydrogen, and in our tests those of compounds rich in N–H bonds lay 0.06 to 0.19 eV per atom below their measured enthalpies.", "The cohesive energy is relative to free atoms, and not to free molecules.", "An organic compound can lie far above the hull and still keep, since its bonds change only over high barriers.", "The groups are judged by their atoms' distances, and leave out bonds to metals.", "A label such as C1 counts that element's sites, in the structure's order.", "The formation energy is relative to graphite, H₂ molecules and N₂ molecules.", "Our list of phases has no other structure of this formula, so none was compared.", "In a crystal of molecules, the gap in r²SCAN+rVV10 was typically 35 to 45% narrower than by G₀W₀ in our tests."], "structure": {"cell": {"a": 7.376, "b": 16.506, "c": 8.994, "beta": 92.91}, "sites": [["C", "4a", 0, -0.0004, 0], ["C", "4a", 0.0605, 0.4867, 0.6511], ["C", "4a", 0.1097, 0.3438, 0.8987], ["C", "4a", 0.1075, 0.2249, 0.5244], ["C", "4a", 0.1541, 0.1368, 0.2126], ["C", "4a", 0.1891, 0.0367, 1.004], ["C", "4a", 0.2073, 0.0982, 0.8791], ["C", "4a", 0.2058, 0.3167, 0.3169], ["C", "4a", 0.248, 0.2409, 0.4091], ["C", "4a", 0.4272, 0.073, 0.2021], ["C", "4a", 0.4471, 0.1316, 0.3066], ["H", "4a", 0.0204, 0.4512, 0.1765], ["H", "4a", 0.0765, 0.4838, 0.5308], ["H", "4a", 0.0906, 0.3494, 1.018], ["H", "4a", 0.0952, 0.2786, 0.5942], ["H", "4a", 0.0753, 0.3125, 0.2547], ["H", "4a", 0.1064, 0.146, 0.8891], ["H", "4a", 0.1465, 0.2806, 0.8786], ["H", "4a", 0.1494, 0.1739, 0.5952], ["H", "4a", 0.1932, 0.4751, 0.7057], ["H", "4a", 0.1853, 0.0685, 0.7715], ["H", "4a", 0.225, 0.3812, 0.8711], ["H", "4a", 0.202, 0.3689, 0.3913], ["H", "4a", 0.2863, 0.0122, 0.4888], ["H", "4a", 0.3105, 0.3274, 0.2374], ["H", "4a", 0.3425, 0.1254, 0.885], ["H", "4a", 0.3767, 0.2523, 0.4708], ["H", "4a", 0.3981, 0.4532, 0.5067], ["H", "4a", 0.4476, 0.2969, 0.7407], ["H", "4a", 0.4736, 0.2889, 0.9735], ["H", "4a", 0.4841, 0.4576, 0.0923], ["H", "4a", 0.4786, 0.4659, 0.8959], ["N", "4a", 0.2454, 0.0738, 0.1474], ["N", "4a", 0.2784, 0.1701, 0.3159], ["N", "4a", 0.4864, 0.3438, 0.677]], "relaxed_in": "r²SCAN+rVV10", "before_relaxation": {"source": "a measured one from the Crystallography Open Database", "space_group": "Cc", "cell": {"a": 7.561, "b": 16.963, "c": 9.174, "beta": 92.26}, "sites": [["C", "4a", 0, 0.0041, 0], ["C", "4a", 0.0459, 0.4823, 0.6452], ["C", "4a", 0.0903, 0.3452, 0.8903], ["C", "4a", 0.0954, 0.2248, 0.5087], ["C", "4a", 0.1481, 0.1394, 0.2035], ["C", "4a", 0.182, 0.0412, 0.9993], ["C", "4a", 0.1971, 0.1002, 0.8759], ["C", "4a", 0.2017, 0.3141, 0.3083], ["C", "4a", 0.2369, 0.2402, 0.3984], ["C", "4a", 0.4142, 0.0764, 0.1952], ["C", "4a", 0.4323, 0.1324, 0.2971], ["H", "4a", 0.0069, 0.459, 0.1658], ["H", "4a", 0.0619, 0.4825, 0.5378], ["H", "4a", 0.0719, 0.3526, 0.9978], ["H", "4a", 0.0849, 0.2695, 0.5708], ["H", "4a", 0.0889, 0.3106, 0.2538], ["H", "4a", 0.1149, 0.146, 0.8908], ["H", "4a", 0.1229, 0.291, 0.8738], ["H", "4a", 0.1269, 0.18, 0.5688], ["H", "4a", 0.1589, 0.473, 0.6978], ["H", "4a", 0.1709, 0.0744, 0.7868], ["H", "4a", 0.1869, 0.3815, 0.8718], ["H", "4a", 0.2029, 0.3591, 0.3688], ["H", "4a", 0.2639, 0.0018, 0.4868], ["H", "4a", 0.3049, 0.3257, 0.2368], ["H", "4a", 0.3179, 0.1239, 0.8818], ["H", "4a", 0.3519, 0.2496, 0.4598], ["H", "4a", 0.4049, 0.455, 0.5018], ["H", "4a", 0.4519, 0.2989, 0.7258], ["H", "4a", 0.4719, 0.285, 0.9608], ["H", "4a", 0.4819, 0.4656, 0.0818], ["H", "4a", 0.4839, 0.4728, 0.9078], ["N", "4a", 0.2375, 0.0779, 0.1395], ["N", "4a", 0.2681, 0.1709, 0.3062], ["N", "4a", 0.4868, 0.3408, 0.6682]]}}, "values": {"formation_energy_eV_per_atom": -0.135, "energy_above_hull_meV_per_atom": 101, "cohesive_energy_eV_per_atom": 4.37, "band_gap_eV": 3.63, "gap_is_direct": true, "least_direct_gap_eV": 3.63, "density_g_per_cm3": 1.19, "volume_Å3_per_atom": 7.81, "magnetic_order": "none", "covalent_groups_of_non_metals_per_formula_unit": {"C11H21N3": 1}, "dimensions_of_bonding": 0, "is_polar": true, "nearest_neighbours_Å": {"H–N": 1.01, "C–H": 1.09, "C–N": 1.3, "C–C": 1.35}, "neighbours": {"C1, C2, C3, C4, C7 and C8": "3 H at 1.09 to 1.10 Å and 1 C at 1.48 to 1.53 Å", "C5": "3 N (1 at 1.30 and 2 at 1.39 Å)", "C6 and C9": "1 H at 1.09 Å, 1 N at 1.46 to 1.47 Å and 2 C at 1.52 to 1.53 Å", "C10 and C11": "2 C at 1.35 to 1.48 Å and 1 N at 1.40 Å", "H1, H2, H3, H4, H5, H6, H7, H8, H9, H10, H11, H12, H13, H14, H15, H16, H17, H19, H20 and H21": "1 C at 1.09 to 1.10 Å", "H18": "1 N at 1.01 Å", "N1 and N2": "3 C at 1.39 to 1.47 Å", "N3": "1 H at 1.01 Å and 1 C at 1.30 Å"}, "lowest_mixture_of_other_formulas": [{"formula": "CH4", "space_group": "I-43m", "share_of_atoms": 0.429, "formation_energy_eV_per_atom": -0.258, "structure_is_from": "the Materials Project"}, {"formula": "NH3", "space_group": "P2_13", "share_of_atoms": 0.343, "formation_energy_eV_per_atom": -0.365, "structure_is_from": "the Materials Project"}, {"formula": "C", "share_of_atoms": 0.229}], "energy_above_that_mixture_meV_per_atom": 101}, "measured": ["Measured at an unlisted temperature: a = 7.561 Å, b = 16.963 Å, c = 9.174 Å and β = 92.26° (Tamm et al., Organic & biomolecular chemistry, 2007; COD 7151055). The relaxed volume is 7.0% smaller. In the measured cell, the relaxed fractional coordinates put every atom but H within 0.13 Å of its measured place, and every H within 0.24 Å. A measured place of H is often rough, above all where it was found with X-rays, which hardly see H and put it too near the atom that it is bonded to."], "notes_on_the_results": {"notes": ["DFT reaches this structure both by itself and after a learned potential has taken the relaxation's first steps. No distortion of lower symmetry was looked for, except any that an order of spins or orbitals brings, so the crystal may be unstable against one.", "Its volume ends 7% smaller than in the measured structure from which it began. The calculation leaves out thermal and zero-point expansion.", "The strongest bonds, judged by their lengths, form separate C₁₁H₂₁N₃ groups, and the shortest contact between those is H–H at 2.18 Å. Between atoms other than H it is C–N at 3.37 Å.", "No moments survive from a start with parallel spins.", "The band gap is direct, at Γ."]}, "run_times": {"relaxation_and_ground_state": ["The learned potential PET-MAD, first guess at the structure, which DFT may not use (70 atoms): 52 s on 4 vCPUs (AMD EPYC).", "r²SCAN+rVV10 single point, 2 runs (70 atoms, 3×3×3 k-mesh, spin-polarised): 13 to 21 s each on 16 vCPUs.", "r²SCAN+rVV10 relaxation, 4 runs (70 atoms): from 21 s (12 k-points, 3 steps) to 44 s (3×3×3 k-mesh, 12 steps) on 16 vCPUs, summing to 2.0 min.", "r²SCAN+rVV10 single point with band energies, 2 runs (70 atoms, 3×3×3 k-mesh): 12 s (bands at 5 k-points) and 31 s (bands at 64 k-points) on 16 vCPUs (AMD EPYC).", "Together these used 57 vCPU-minutes."]}}